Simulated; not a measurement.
{"formula": "KAl3(SO4)2(OH)6", "space_group": "R-3m", "property": "sound speeds, the Debye temperature, and rough estimates of the thermal conductivity", "method": {"name": "Christoffel's equation for sound, starting from the crystal as relaxed in PBE+D3", "program": "dft", "run_in": "PBE+D3", "by_quantity": ["Debye temperature, longitudinal speed of sound, transverse speed of sound: PBE+D3, from the elastic constants"], "in_general": "The elastic constants, from strained cells in the ground state's own method, give the speeds and the Debye temperature. Cahill's model gives the conductivity of a glass, and Slack's formula a rough one for the crystal, with no scattering calculated and the anharmonicity guessed from Poisson's ratio. In our test on 51 measured crystals, with r²SCAN's elastic constants, Slack's was typically off by a factor of 2.6, either way. The ground state's own program gives the stresses. Our own scripts fit the elastic constants to them, and apply the published formulas."}, "values": {"longitudinal_sound_speed_of_a_polycrystal_in_km/s": 6.87, "shear_sound_speed_of_a_polycrystal_in_km/s": 4.3, "Debye_mean_of_the_sound_speeds_in_km/s": 4.65, "highest_sound_speed_in_any_direction_in_km/s": 8.08, "lowest_sound_speed_in_any_direction_in_km/s": 3.8, "acoustic_impedance_of_a_polycrystal_in_MRayl": 19.3, "Debye_temperature_from_the_elastic_constants_in_K": 655, "least_lattice_thermal_conductivity_at_300_K_by_Cahill's_model_in_W/(m_K)": 1.5, "lattice_thermal_conductivity_at_300_K_by_Slack's_formula_in_W/(m_K)": 8.2}, "structure": {"cell": {"a": 7.019, "c": 17.198}, "sites": [["K", "3a", 0, 0, 0], ["Al", "9d", 0.5, 0, 0.5], ["H", "18h", 0.136, 0.864, 0.5538], ["S", "6c", 0, 0, 0.3051], ["O", "6c", 0, 0, 0.3908], ["O", "18h", 0.1159, 0.8841, 0.7245], ["O", "18h", 0.1264, 0.8736, 0.1399]], "relaxed_in": "PBE+D3", "starting_structure": "a measured one from the Crystallography Open Database"}, "notes_on_the_results": {"notes": ["Sound, from the elastic constants by the DFT code's PBE+D3: in a polycrystal 6.87 km/s lengthwise and 4.30 in shear, from a bulk modulus of 63.3 GPa, a shear modulus of 51.9 GPa and a density of 2.81 g/cm³. Its acoustic impedance is 19.3 MRayl.", "The three waves' speeds in km/s are 8.07, 4.96 and 3.99 along a; 5.07, 4.01 and 4.01 along c. Over all directions they range from 3.80 to 8.08.", "Debye temperature: 655 K, from a mean speed of 4.65 km/s, which is over the single crystal's directions and weights the slowest waves most.", "Cahill's model gives 1.50 W/(m K) at 300 K for the conductivity that its lattice would have as a glass, which is roughly the least that it could have.", "Slack's formula gives 8.2 W/(m K) at 300 K, for 26 atoms in the primitive cell and a Grüneisen parameter of 1.21, which is only guessed from Poisson's ratio, 0.18. No scattering of phonons was calculated."]}, "run_times": {"this_calculation": ["PBE+D3 relaxation in a fixed cell for the elastic constants, 4 runs (26 atoms, 4×4×4 k-mesh): from 10 s (5 steps) to 23 s (6 steps) on 16 vCPUs, summing to 56 s.", "PBE+D3 relaxation in a fixed cell for the elastic constants (26 atoms, 4×4×4 k-mesh, 2 steps): 8 s on 4 vCPUs (AMD EPYC).", "Together these used 15 vCPU-minutes."]}}